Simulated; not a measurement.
{"formula": "Mn3GeBr8", "space_group": "R-3m", "property": "magnetic ground state among collinear orders", "method": {"name": "r²SCAN+U+rVV10 (U = 1.7 eV on Mn)", "program": "dft", "known_error": "On oxides and halides with a U in our tests, it told rightly whether a magnet has a net moment or is an antiferromagnet in 158 of 184, missed measured ordered moments by 0.3 μB on average, and gave an order to 10 of 11 that really have none. Its competing phases and elements may have used any of our builds. Put on one zero, their energies agreed within 0.13 meV per atom in nine of ten, but about one magnetic run in fifty ended in another state."}, "notes": ["The moments are spins alone, and a site's is that within a sphere whose radius is about 0.4 of its atom's shortest bond.", "A label such as Br1 counts that element's sites, in the structure's order.", "In our tests on five chlorides and bromides, the gap in r²SCAN with a U was up to 1.5 eV too narrow."], "caution": "Some of these results are doubtful; see the notes after them.", "structure": {"cell": {"a": 7.806, "c": 18.801}, "sites": [["Mn", "9d", 0.5, 0, 0.5], ["Ge", "3b", 0, 0, 0.5], ["Br", "6c", 0, 0, 0.2469], ["Br", "18h", 0.1615, 0.8385, 0.0848]], "relaxed_in": "r²SCAN+U+rVV10 (U = 1.7 eV on Mn)", "starting_structure": "a calculated one from the Alexandria database"}, "values": {"magnetic_order": "antiferromagnetic", "kind_of_order_is_decided_in_this_method": true, "net_moment_μB_per_formula_unit": 0.0, "site_moments_μB": {"Mn": [4.57, -4.57], "Br1": [0.06, -0.06], "Br2": [0.04, -0.04]}, "list_of_orders": [{"order": "the ground state's order (spins opposed in none of the Mn–Mn pairs at 3.90 Å, all at 6.67 Å and none at 6.76 Å)", "energy_meV_per_magnetic_atom": -0.9}, {"order": "parallel spins", "energy_meV_per_magnetic_atom": 0}, {"order": "spins opposed in 2/3 of the Mn–Mn pairs at 3.90 Å, 1/3 at 6.67 Å and 1/3 at 6.76 Å", "energy_meV_per_magnetic_atom": 0.4}, {"order": "spins opposed in 2/3 of the Mn–Mn pairs at 3.90 Å, 2/3 at 6.67 Å and 1/3 at 6.76 Å", "energy_meV_per_magnetic_atom": 0.7}]}, "ground_state": {"method": "r²SCAN+U+rVV10", "program": "dft", "energy_above_hull_meV_per_atom": 7}, "notes_on_the_results": {"notes": ["By their coarse meshes of k-points, the list's energies can be several meV off.", "The crystal's relaxation began in space group C2/m with 12 atoms in the primitive cell, and ended within 0.03 Å of the higher symmetry of space group R-3m.", "Spins are parallel out to 3.90 Å, and opposed in all of the Mn–Mn pairs at 6.66 Å and in none at 6.76 Å. The spins form alternating (001) layers, 6.3 Å apart.", "This is the lowest state found from 11 collinear starts. The list's distances and energies, per Mn, are from rougher runs with fewer k-points, on the structure relaxed from parallel spins. With the two compared states relaxed and with the full k-points, this state lies 0.9 meV per Mn below parallel spins. The list leaves out further states, from +0.9 up."]}}